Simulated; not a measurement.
{"material": "amorphous Al₇₄Ti₂₆ oxide", "family": "amorphous high-κ oxides", "design": {"base": "Al", "second": "Ti", "second_percent": 26, "third": null, "third_percent": 0, "fourth": null, "fourth_percent": 0, "nitrogen": 0}, "nominal_atomic_percent": {"Al": 28.14, "O": 61.98, "Ti": 9.89}, "method": "One cell of this glass, which learned potentials quenched from the melt and DFT then relaxed. One cell's values scatter about the glass's. Springs kept the hot anions from pairing. So fast a quench leaves more disorder than a real glass has, and the composition may really crystallise or unmix. VASP then calculated the cells in r²SCAN+rVV10 at one k-point, without spin. A cell counts as relaxed if no force is over 0.15 eV/Å. A learned potential proposes how the ions follow a strain or a field, and directions in which it slides are pinned. That can leave one cell's modulus a fifth too high. The moduli are Voigt's averages, an upper bound. Neighbours are counted within 1.32 times the cation's usual distance to its three nearest anions, and their means are over the cations. The mean bond length averages each kind of bond's median. The formation energy is from the elements' crystals and molecules, whose runs had their own cutoff and k-meshes, with no correction. The electrons' responses are plain r²SCAN's. The spectrum is of independent electrons on a finer mesh, with the empty bands raised by HSE06's shift. Tauc's line is fitted where α is 30,000 to 200,000 per cm, and no gap is given where it ends well below the cells' lowest transitions. The index is at 633 nm, from ε∞ in a finite field, with that spectrum's dispersion.", "check_against_measurements": {"summary": "Against measurements on dense films and bulk glasses of oxides and oxynitrides, this method's mean error, and its root-mean-square error in a change, were: density 1% low and 5% (45 cases); Young's modulus 18% low and 21% (29 cases); index 1% high and 3% (34 cases); dielectric constant κ 3% low and 37% (76 cases); Tauc gap 13% low and 23% (31 cases, and 1 with no value). Over amorphous materials of all sorts, they were 1% high and 2% for 50 bond lengths, and 1% high and 13% for 53 coordination numbers. No formation energy or thermal conductivity was compared.", "properties": {"density": {"bar": "met", "least_change_taken_as_resolved": "12%"}, "Young's modulus": {"bar": "missed, with an error in a change of 21% (23% among films), against a bar of 11% and 64% for predicting no change", "least_change_taken_as_resolved": "26%"}, "refractive index": {"bar": "missed, with an error in a change of 4.1% among films, against a bar of 3.5% and 19% for predicting no change", "least_change_taken_as_resolved": "7%"}, "dielectric constant κ": {"bar": "missed, with an error in a change of 37% (45% among films), against a bar of 15% and 90% for predicting no change", "least_change_taken_as_resolved": "57%"}, "Tauc gap": {"bar": "missed, with an error in a change of 23%, against a bar of 9% and 39% for predicting no change", "least_change_taken_as_resolved": "26%"}, "mean bond length": {"bar": "missed, with an error in a change of 2.7% among films, against a bar of 2% and 22% for predicting no change", "least_change_taken_as_resolved": "4%"}, "mean coordination number": {"bar": "missed, with an error in a change of 13% (15% among films), against a bar of 10% and 69% for predicting no change", "least_change_taken_as_resolved": "17%"}}}, "atoms_in_the_cell": {"Al": 28, "O": 62, "Ti": 10}, "density_g_per_cm3": 3.449, "youngs_modulus_gpa": 158.613, "mean_coordination": 4.895, "mean_bond_length_angstrom": 1.854, "formation_energy_ev_per_atom": -3.225, "static_dielectric_constant": 13.511, "refractive_index": 1.902, "tauc_gap_ev": 4.372, "bulk_modulus_gpa": 124.185, "shear_modulus_gpa": 61.615, "electronic_dielectric_constant": 3.5, "hse06_gap_between_levels_at_gamma_ev": 3.484, "failures": [], "structure_from_the_learned_potential": {"cubic_cell_side_angstrom": 10.238, "positions_angstrom": {"Al": [[6.15, 9.125, 5.14], [4.732, 7.431, 8.248], [6.623, 9.227, 8.76], [6.241, 2.043, 0.196], [6.396, 1.517, 6.99], [0.452, 5.679, 0.384], [2.929, 1.445, 6.394], [8.258, 4.092, 1.637], [7.559, 6.403, 7.096], [8.03, 4.192, 4.694], [0.503, 4.087, 6.843], [7.086, 9.597, 1.113], [3.099, 5.528, 9.173], [3.437, 10.216, 9.357], [1.703, 3.185, 4.563], [7.901, 6.829, 0.537], [5.153, 5.353, 0.847], [3.432, 5.103, 6.522], [4.699, 0.451, 2.672], [0.089, 6.934, 8.254], [4.897, 8.043, 2.603], [9.882, 9.622, 9.394], [1.374, 9.507, 7.006], [8.535, 9.137, 6.763], [1.894, 0.23, 1.827], [4.543, 2.802, 8.561], [0.992, 6.521, 5.302], [7.085, 1.492, 3.401]], "O": [[3.418, 6.541, 7.5], [7.0, 8.182, 0.026], [4.675, 6.272, 9.609], [9.849, 8.924, 0.758], [9.516, 3.697, 5.537], [8.918, 7.465, 7.256], [3.22, 1.406, 2.219], [9.919, 7.081, 4.159], [3.36, 2.497, 4.815], [10.169, 1.097, 9.287], [6.362, 7.535, 7.674], [2.443, 9.698, 0.415], [1.822, 4.183, 3.089], [0.321, 5.827, 6.873], [5.077, 3.636, 0.122], [1.131, 6.648, 1.717], [1.413, 5.973, 9.201], [6.978, 5.382, 0.948], [4.257, 1.539, 9.847], [8.047, 0.119, 2.373], [2.374, 0.038, 5.48], [1.336, 2.467, 6.438], [7.868, 2.984, 0.149], [8.449, 2.605, 2.691], [4.392, 6.526, 2.013], [2.455, 6.79, 4.06], [3.589, 9.184, 3.166], [2.52, 0.385, 7.879], [8.405, 7.449, 2.166], [5.859, 1.789, 2.016], [4.729, 9.105, 8.821], [9.988, 3.604, 8.448], [2.085, 2.755, 10.135], [4.725, 4.88, 5.4], [1.922, 4.735, 5.625], [1.582, 8.021, 6.037], [2.998, 4.88, 0.698], [0.743, 8.608, 8.448], [8.452, 1.044, 4.629], [8.166, 5.074, 3.19], [4.541, 8.524, 5.691], [7.874, 8.551, 5.201], [3.465, 4.103, 8.044], [4.391, 4.092, 2.619], [6.641, 10.032, 6.8], [6.629, 2.995, 4.567], [8.099, 2.145, 6.971], [10.009, 10.183, 6.481], [7.546, 5.751, 5.456], [4.601, 1.869, 6.965], [9.328, 6.496, 9.813], [8.381, 9.529, 8.492], [6.184, 7.767, 3.754], [0.749, 9.625, 2.979], [0.538, 1.47, 1.515], [5.78, 0.402, 4.157], [6.757, 0.419, 9.992], [0.529, 1.881, 4.164], [9.951, 4.211, 0.96], [5.447, 9.41, 1.683], [6.297, 2.491, 8.522], [7.517, 4.94, 8.059]], "Ti": [[0.316, 2.573, 10.133], [8.095, 3.373, 8.51], [9.636, 1.117, 2.883], [2.992, 8.647, 4.88], [10.235, 8.067, 2.287], [9.631, 1.658, 5.801], [4.824, 3.521, 4.296], [7.984, 6.982, 4.005], [3.504, 2.943, 1.05], [2.659, 5.66, 2.555]]}}, "structure_relaxed_by_dft": {"cubic_cell_side_angstrom": 10.233, "positions_angstrom": {"Al": [[6.142, 9.131, 5.136], [4.738, 7.421, 8.274], [6.62, 9.225, 8.761], [6.231, 2.046, 0.192], [6.388, 1.512, 6.999], [0.464, 5.668, 0.374], [2.931, 1.449, 6.395], [8.26, 4.09, 1.643], [7.558, 6.405, 7.098], [8.02, 4.207, 4.715], [0.508, 4.082, 6.847], [7.084, 9.595, 1.114], [3.1, 5.525, 9.161], [3.434, 10.208, 9.354], [1.727, 3.179, 4.542], [7.9, 6.825, 0.539], [5.156, 5.342, 0.875], [3.43, 5.106, 6.501], [4.698, 0.467, 2.669], [0.095, 6.93, 8.248], [4.875, 8.054, 2.599], [9.868, 9.606, 9.405], [1.371, 9.509, 7.006], [8.53, 9.131, 6.759], [1.913, 0.201, 1.849], [4.533, 2.803, 8.561], [0.985, 6.525, 5.298], [7.088, 1.493, 3.398]], "O": [[3.439, 6.536, 7.495], [6.996, 8.179, 0.036], [4.675, 6.253, 9.622], [9.854, 8.928, 0.782], [9.501, 3.695, 5.553], [8.926, 7.454, 7.234], [3.217, 1.422, 2.216], [9.906, 7.078, 4.161], [3.378, 2.488, 4.8], [10.114, 1.092, 9.306], [6.363, 7.533, 7.685], [2.449, 9.684, 0.422], [1.889, 4.138, 3.048], [0.344, 5.822, 6.871], [5.054, 3.639, 0.118], [1.117, 6.634, 1.717], [1.419, 5.979, 9.19], [6.977, 5.379, 0.963], [4.255, 1.534, 9.842], [8.039, 0.103, 2.387], [2.362, 0.048, 5.477], [1.345, 2.47, 6.431], [7.845, 2.996, 0.147], [8.452, 2.58, 2.654], [4.356, 6.547, 1.994], [2.43, 6.792, 4.042], [3.562, 9.207, 3.146], [2.515, 0.389, 7.881], [8.405, 7.44, 2.171], [5.862, 1.792, 2.013], [4.726, 9.1, 8.822], [9.989, 3.593, 8.45], [2.074, 2.738, 10.122], [4.715, 4.874, 5.363], [1.927, 4.726, 5.596], [1.583, 8.022, 6.036], [2.961, 4.875, 0.694], [0.74, 8.608, 8.446], [8.45, 1.046, 4.626], [8.166, 5.063, 3.199], [4.525, 8.531, 5.665], [7.866, 8.56, 5.19], [3.464, 4.103, 8.028], [4.456, 4.123, 2.573], [6.636, 10.023, 6.801], [6.639, 3.003, 4.553], [8.087, 2.136, 6.97], [10.002, 10.185, 6.48], [7.523, 5.76, 5.459], [4.598, 1.86, 6.967], [9.329, 6.493, 9.81], [8.379, 9.498, 8.49], [6.166, 7.759, 3.746], [0.772, 9.603, 3.009], [0.555, 1.445, 1.534], [5.774, 0.415, 4.156], [6.755, 0.423, 9.987], [0.524, 1.896, 4.164], [9.953, 4.205, 0.961], [5.447, 9.415, 1.688], [6.289, 2.5, 8.518], [7.532, 4.936, 8.049]], "Ti": [[0.308, 2.554, 10.154], [8.099, 3.364, 8.51], [9.629, 1.101, 2.889], [2.967, 8.662, 4.867], [0.002, 8.057, 2.312], [9.63, 1.662, 5.801], [4.831, 3.517, 4.256], [7.96, 6.987, 4.001], [3.484, 2.949, 1.049], [2.654, 5.674, 2.537]]}}, "run_times": ["melt and quench on the learned potential PET-MAD-S 1.6 (with VASP's single points, to correct its pressure), 6 runs (97 to 100 atoms): 4,474 to 7,188 s each on 4 vCPUs (AMD EPYC).", "r²SCAN+rVV10 relaxation in VASP, 6 runs (97 to 100 atoms): 449 to 2,304 s each on 16 vCPUs (AMD EPYC, Intel Xeon).", "r²SCAN response to a field in VASP, 4 runs (100 atoms): 576 to 1,204 s each on 16 vCPUs (Intel Xeon).", "r²SCAN+rVV10 force constants in VASP, 4 runs (100 atoms): 437 to 618 s each on 16 vCPUs (AMD EPYC, Intel Xeon).", "r²SCAN+rVV10 elastic constants in VASP, 6 runs (97 to 100 atoms): 636 to 1,525 s each on 16 vCPUs (AMD EPYC, Intel Xeon).", "HSE06 levels in VASP, 4 runs (100 atoms): 108 to 190 s each on 16 vCPUs (AMD EPYC).", "r²SCAN optical spectrum in VASP, 4 runs (100 atoms): 337 to 563 s each on 16 vCPUs (AMD EPYC)."]}